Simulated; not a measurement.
{"formula": "LiBaRh2As2", "space_group": "P-3m1", "property": "plasma frequency and Fermi velocity", "method": {"name": "r²SCAN", "program": "The DFT code and BoltzTraP2 26.3.1", "known_error": "In our tests on 28 metals, its plasma frequencies missed the measured ones by 13% in the median and were mostly too high, most of all in the magnets Fe and FeSn, at 1.7 and 2.6 times the measured."}, "notes": ["BoltzTraP2 interpolated the bands from 214 irreducible k-points. The sums over the Fermi surface are at 300 K, without spin–orbit coupling. The plasma frequency is Drude's, unscreened. All electrons are taken to have one mean free path λ, which isn't calculated. Correlations that make electrons heavier are left out."], "values": {"plasma_frequency_eV": 4.47, "rms_fermi_velocity_1e5_m_per_s": 5.85, "resistivity_times_mean_free_path_1e-16_ohm_m2": 14.8, "lowest_plasma_frequency_eV": 3.37, "highest_plasma_frequency_eV": 4.93, "resistivity_times_mean_free_path_along_best_axis_1e-16_ohm_m2": 12.6, "resistivity_times_mean_free_path_along_worst_axis_1e-16_ohm_m2": 22.6}, "structure": {"cell": {"a": 4.236, "c": 7.529}, "sites": [["Li", "1a", 0, 0, 0], ["Ba", "1b", 0, 0, 0.5], ["Rh", "2d", "1/3", "2/3", 0.1212], ["As", "2d", "1/3", "2/3", 0.7994]], "relaxed_in": "r²SCAN", "starting_structure": "a calculated one from the Alexandria database"}, "ground_state": {"method": "r²SCAN", "program": "dft", "energy_above_hull_meV_per_atom": 1, "magnetic_order": "none"}, "notes_on_the_results": {"notes": ["The plasma frequency is 4.93 eV in the ab plane and 3.37 along c, with a root mean square of 4.47. On their own k-mesh, these sums have 0.44 states per eV and atom at the Fermi level.", "The resistivity times λ is 12.6 × 10⁻¹⁶ Ω m² in the ab plane and 22.6 along c, with a harmonic mean of 14.8."]}, "run_times": {"this_property": ["r²SCAN single point with band energies, 2 runs (6 atoms, 450 k-points): 18 s (bands at 84 k-points) and 29 s (bands at 214 k-points) on 4 vCPUs (Intel Xeon).", "r²SCAN single point with band energies (6 atoms, 450 k-points, bands at 320 k-points): 8 s on 16 vCPUs (Intel Xeon).", "BoltzTraP2, band interpolation and Boltzmann transport, 2 runs (6 atoms, 4 bands): 7 s (214 irreducible k-points) and 8 s (84 irreducible k-points) on 4 vCPUs (Intel Xeon).", "Together these used 6.3 vCPU-minutes."]}}